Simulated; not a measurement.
{"formula": "TlPd2S3", "space_group": "P-3m1", "property": "effective masses", "method": {"name": "r²SCAN without spin–orbit coupling or phonons, as the bare bands' conductivity masses, averaged over each edge's carriers at 300 K", "program": "The DFT code and BoltzTraP2 26.3.1", "known_error": "In our tests against HSE06 with spin–orbit coupling, r²SCAN's mean masses were 8% off for the electrons of 12 semiconductors and 13% off for the holes of nine, which were mostly too light."}, "notes": ["A carrier's mass is the harmonic mean over directions.", "The distance to the next band is the least at one k-point, among the states within 0.1 eV of the edge.", "Spin–orbit coupling on its heavy atoms can change the masses markedly.", "Coordinates of k are in the reciprocal axes of the conventional cell."], "caution": "The crystal's structure or ground state is in some doubt; see the notes after the results.", "values": {"electron_mass_mₑ": 0.48, "electron_masses_by_direction_mₑ": {"in the ab plane": 0.52, "along c": 0.43}, "electron_density_of_states_mass_mₑ": 1.6, "effective_density_of_conduction_states_at_300_K_per_cm3": 4.9e+19, "conduction_bottom_at": "near k = (0, 0.4, 0.09)", "distance_to_the_next_conduction_band_eV": 0.3, "hole_mass_mₑ": 0.54, "hole_masses_by_direction_mₑ": {"in the ab plane": 0.7, "along c": 0.38}, "hole_density_of_states_mass_mₑ": 1.8, "effective_density_of_valence_states_at_300_K_per_cm3": 6.1e+19, "valence_top_at": "M", "distance_to_the_next_valence_band_eV": 0.36}, "structure": {"cell": {"a": 7.067, "c": 6.016}, "sites": [["Tl", "2d", "1/3", "2/3", 0.3847], ["Pd", "1a", 0, 0, 0], ["Pd", "3e", 0.5, 0, 0], ["S", "6i", 0.1696, 0.8304, 0.7993]], "relaxed_in": "r²SCAN", "starting_structure": "a calculated one from the Open Quantum Materials Database"}, "ground_state": {"method": "r²SCAN", "program": "dft", "energy_above_hull_meV_per_atom": 0, "magnetic_order": "none"}, "notes_on_the_results": {"notes": ["The remaining notes are on the crystal's structure and ground state.", "Without spin–orbit coupling, a narrow gap in r²SCAN of a compound of Sb, Te, Hg or Tl can be too wide as well as too narrow."]}, "run_times": {"this_property": ["r²SCAN single point with band energies, 2 runs (12 atoms, 5×5×5 k-mesh): 6 s (bands at 1 k-point) and 18 s (bands at 31 k-points) on 4 vCPUs (Intel Xeon).", "r²SCAN single point with band energies, 5 runs (12 atoms, 5×5×5 k-mesh): from 10 s (bands at 249 k-points) to 20 s (bands at 320 k-points) on 16 vCPUs (Intel Xeon), summing to 72 s.", "BoltzTraP2, band interpolation and Boltzmann transport (12 atoms, 5 bands, 699 irreducible k-points): 21 s on 4 vCPUs (AMD EPYC).", "Together these used 22 vCPU-minutes."]}}